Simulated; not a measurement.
{"step": "CH3CH(CH3)NCCHNC(CH3)CH3* → CH3CH(CH3)NCCH* + CH3C(CH3)N*", "face": "CoSi(100)", "about": "Part of a network of reactions for the thermal atomic layer deposition of CoSi on itself. The slab was cut from the crystal at rev-vdW-DF2's lattice (a = 4.419 Å), and is 7.5 Å thick, with its lowest 50% of atoms held and Co and Si outermost. In rev-vdW-DF2 it had the lowest surface energy, by only 1 to 3%, of 29 endings of 6 low-index faces that aren't polar, each in its smallest cell, at chemical potentials midway between those of the film's equilibria with its two neighbouring solids. In rev-vdW-DF2's tests of this slab with Cl, CO and an adatom, a finer k-mesh than the energies' moved an energy of adsorption by up to 0.008 eV (0.5%), a wider cell (where the site was the same) by 0.005 eV (0.3%), and more held layers by 0.01 eV (0.7%), where the percentages are of those energies' mean size. The clean slab has no moment in rev-vdW-DF2, but r²SCAN+rVV10 has a magnetic state that is 20 meV an atom lower, which isn't used.", "method": "Plane-wave PAW DFT in our DFT code. rev-vdW-DF2 made the structures and vibrations, from starts that learned potentials proposed, and r²SCAN+rVV10, optB88-vdW and RPBE are single points on those structures. optB88-vdW is close kin to rev-vdW-DF2, so their agreement shows little, and RPBE has no dispersion, so it binds large fragments too weakly. A star marks what is adsorbed. Each fragment is alone in its cell on a clean face, where a film that grows is crowded and rough. Energies are electronic, with no zero-point energy unless they say so. The slab is Co64Si64, with its lowest 64 atoms held, in a cell of 1.56 nm² by 25 Å, with a dipole correction. Its k-mesh is 2×2 shifted for structures and 2×2 shifted for energies, which are extrapolated from a Gaussian smearing of 0.2 eV. Each energy had a search for lower electronic states. rev-vdW-DF2's also tested for a magnet, and the other methods have spin only where it found one. Wavenumbers are with the slab held still, so by the reduced mass the stretch of a bond to one of its atoms is too low, by up to about half where that atom is much the lighter. Reactants and products are each at their lowest found, and apart, from runs that aren't among those timed here. Free molecules and solids were relaxed in rev-vdW-DF2 too, in cells and meshes of their own, and each method has one cutoff for them and the slab. Atoms count as bonded within 1.22 times the sum of their covalent radii plus 0.1 Å, and hollows of different stacking aren't told apart.", "search": "The learned potential PET-MAD began 18 scans and 40 guesses with the bonds half made, and refined the lowest, which it also tried at 24 other places. Another learned potential climbed from 32 copies of the lowest tops. DFT tried 2 of the lowest paths, and a lower one may exist. Moves between sites and conformers are taken to be faster than the step. One calculator jumped between all these structures, which is the likely cause of any warning on its trajectory's energy.", "known_errors": ["Against 15 barriers of small molecules on Ru, Rh, Ir and NiAl, derived from measurements (three are those of functionals that match molecular beams, one of them RPBE), the mean absolute error was 0.41 eV (46% of the mean size) in rev-vdW-DF2, 0.50 (55%) in r²SCAN+rVV10, 0.35 (39%) in optB88-vdW and 0.16 (18%) in RPBE. On average rev-vdW-DF2 put the 7 from the gas 0.56 eV (77%) too low, the 5 splittings on the surface 0.29 eV (31%) too low and the 3 recombinations 0.28 eV (22%) too high. In rev-vdW-DF2, 29 differences between them of over 0.2 eV (0.87 on average) were 58% off, and 86% had the right sign. So rev-vdW-DF2 missed our pass mark (0.2 eV and 25%, with differences under 50% off and 85% right in sign). RPBE met it. Trends between faces are barely tested. No measured case had a halogen, a precursor or a large ligand, or was on Mo or a silicide.", "A random 162 steps were searched again on PET-MAD alone, about three times as hard and from another seed. In rev-vdW-DF2 its top was over 0.1 eV lower (about 14% of a typical barrier) in 24, and that much higher in 11. Only 10 of the lower ones were converged saddles that lead to the products, and those were at most 0.5 eV lower.", "As a test of the program alone, VASP made r²SCAN+rVV10 single points on the same structures for 1099 steps of smaller fragments without spin. Its barriers differed from our DFT code's by a mean 0.004 eV (0.6% of their mean size), and by at most 0.03."], "outcome": "The top is a saddle that was converged on DFT's forces, with a negative curvature along its mode. DFT relaxations from its two sides gave the structures before and after it. Those could stop at 0.05 eV/Å, so either may be a shelf and no true minimum.", "top_above_the_reactants_eV": {"rev-vdW-DF2": 1.46, "r²SCAN+rVV10": 1.48, "optB88-vdW": 1.44, "RPBE": 1.37, "range": "0.11 eV, 8% of their mean size (0.04 eV without RPBE)"}, "top_above_the_free_molecule_eV": {"rev-vdW-DF2": -2.17, "r²SCAN+rVV10": -2.59, "optB88-vdW": -2.1, "RPBE": 0.19, "range": "2.78 eV, 158% of their mean size (0.49 eV without RPBE)", "signs": "differ, but only by RPBE's"}, "reaction_energy_eV": {"rev-vdW-DF2": -0.08, "r²SCAN+rVV10": -0.07, "optB88-vdW": -0.16, "RPBE": -0.61, "range": "0.54 eV, 235% of their mean size (0.09 eV without RPBE)", "signs": "agree"}, "rates": {"about": "By transition-state theory, at kT/h over the highest in free energy of the top and the two sides, with no tunnelling, diffusion or count of equivalent paths. Where two fragments meet, a constant is per site, and is to be multiplied by both coverages. The adsorbate's atoms vibrate harmonically on a rigid slab, with imaginary modes and those under 50 cm⁻¹ raised to that, which understates the entropy of what is loosely bound.", "°C": [200, 300, 400], "forward": {"rev-vdW-DF2_zero_point_change_to_the_top_eV": -0.11, "rev-vdW-DF2_prefactor_over_the_top_at_300_°C_per_s": "1.5e+13", "log10_rate_constant_per_s": {"rev-vdW-DF2": [-1.3, 1.3, 3.1], "r²SCAN+rVV10": [-1.5, 1.1, 3.0], "optB88-vdW": [-1.1, 1.4, 3.2], "RPBE": [-0.4, 2.1, 3.8], "range": [1.1, 1.0, 0.8], "range_without_RPBE": [0.4, 0.3, 0.2]}}, "backward": {"rev-vdW-DF2_zero_point_change_to_the_top_eV": -0.03, "rev-vdW-DF2_prefactor_over_the_top_at_300_°C_per_s": "1.6e+11", "log10_rate_constant_per_s": {"rev-vdW-DF2": [-4.8, -2.0, -0.1], "r²SCAN+rVV10": [-4.9, -2.1, -0.1], "optB88-vdW": [-5.5, -2.6, -0.6], "RPBE": [-9.5, -5.9, -3.4], "range": [4.7, 3.9, 3.3], "range_without_RPBE": [0.7, 0.6, 0.5]}}, "from_the_gas": {"about": "Of an ideal gas that is trapped at every collision, and then either leaves or takes this step, on 15 sites a nm².", "collisions_per_site_and_s_at_10_Pa": [6900.0, 6200.0, 5800.0], "log10_chance_per_collision": {"rev-vdW-DF2": [0.0, 0.0, 0.0], "r²SCAN+rVV10": [0.0, 0.0, 0.0], "optB88-vdW": [0.0, 0.0, 0.0], "RPBE": [-10.1, -9.7, -9.4], "range": [10.1, 9.7, 9.4], "range_without_RPBE": [0.0, 0.0, 0.0]}}}, "in_rev-vdW-DF2": {"apart": {"CH3CH(CH3)NCCHNC(CH3)CH3*": "C to 1 Co; N to 1 Co and 1 Si (×2); C to 2 Co", "CH3C(CH3)N*": "N to 1 Co and 1 Si", "CH3CH(CH3)NCCH*": "C to 1 Co and 1 Si; C to 1 Co; N to 1 Si"}, "along_the_path": {"before": {"eV_against_the_top_on_the_structures_mesh": -0.91, "parting_N10–C11_Å": 1.41, "bonded": "C to 1 Co; N to 1 Co and 1 Si (×2); C to 1 Co and 1 Si"}, "top": {"eV_against_the_top_on_the_structures_mesh": 0.0, "parting_N10–C11_Å": 2.32, "bonded": "C to 1 Co (×2); N to 1 Co and 1 Si (×2); C to 2 Co and 1 Si"}, "after": {"eV_against_the_top_on_the_structures_mesh": -0.01, "parting_N10–C11_Å": 2.61, "bonded": "C to 1 Co (×2); N to 1 Co and 1 Si (×2); C to 2 Co and 1 Si"}}, "at_the_top": {"bonds_to_the_slab_Å": {"C5–Co(s)": [2.11], "N10–Si(s)": [1.81], "N10–Co(s)": [1.94], "C11–Co(s)": [1.91], "C13–Co(s)": [1.96, 2.08], "C13–Si(s)": [2.1], "N14–Si(s)": [1.83], "N14–Co(s)": [2.1]}, "own_bonds_Å": {"C1–C5": 1.51, "C5–C6": 1.51, "C5–N10": 1.36, "C11–C13": 1.38, "C13–N14": 1.45, "N14–C15": 1.49, "C15–C17": 1.53, "C15–C21": 1.52}, "bader_charge_e": -2.09, "bader_charges_e": {"C1": 0.03, "C5": 0.38, "C6": 0.02, "N10": -1.39, "C11": -0.19, "C13": -0.14, "N14": -1.27, "C15": 0.33, "C17": 0.01, "C21": 0.02}, "work_function_eV": {"clean": 4.79, "with_it": 4.1}, "d_band_centre_of_the_bonded_atoms_when_clean_eV": -1.12, "largest_move_of_a_slab_atom_Å": 0.28, "wavenumbers_cm-1": "27i 62 75 91 107 134 159 192 209 217 226 240 260 276 287 352 375 381 413 419 444 467 514 534 555 629 720 779 809 859 904 910 913 928 947 997 1021 1038 1104 1117 1155 1172 1299 1305 1315 1332 1339 1348 1357 1367 1409 1417 1425 1428 1431 1442 1444 1450 2895 2898 2903 2932 2938 2973 2978 3000 3009 3015 3017 3021 3024 3100", "structure_Å": "C1 0.00 0.00 2.98; H2 -0.97 -0.27 2.55; H3 0.08 -0.46 3.98; H4 0.04 1.09 3.11; C5 1.15 -0.47 2.11; C6 2.51 -0.18 2.71; H7 3.32 -0.60 2.11; H8 2.56 -0.62 3.73; H9 2.67 0.91 2.82; N10 0.95 -1.58 1.34; C11 -0.89 -2.98 1.59; H12 -1.00 -2.65 2.62; C13 -0.34 -4.09 1.00; N14 -0.24 -5.48 1.42; C15 -0.53 -5.84 2.84; H16 0.04 -5.11 3.44; C17 -2.02 -5.72 3.16; H18 -2.18 -5.88 4.24; H19 -2.42 -4.73 2.90; H20 -2.59 -6.48 2.61; C21 -0.01 -7.24 3.14; H22 -0.54 -7.99 2.54; H23 -0.16 -7.47 4.20; H24 1.07 -7.31 2.91; Co(s) 0.92 -0.14 0.04; Si(s) 2.01 -2.36 0.10; Co(s) -1.97 -3.21 0.04; Co(s) 0.39 -3.93 -0.81; Si(s) -1.24 -5.64 -0.11; Co(s) 0.98 -6.43 0.00"}}, "notes": ["Whatever has over nine atoms other than H is in a wider cell than the rest. Each energy is taken against its own cell's clean slab.", "No barrier was sought between the gas and its adsorbed state."], "run_times": ["a search for a fragment's poses with the learned potential PET-MAD (152 atoms): 2,276 s on 16 vCPUs (Intel Xeon).", "a search for a step's saddles with the learned potential PET-MAD (152 atoms): 1,669 s on 16 vCPUs (Intel Xeon).", "rev-vdW-DF2 search for a saddle and its ends in our DFT code, with the learned potential PET-MAD choosing the steps (152 atoms): 1,185 s on 16 vCPUs (AMD EPYC).", "rev-vdW-DF2 relaxation of a slab in our DFT code (128 atoms): 64 s on 16 vCPUs (AMD EPYC).", "rev-vdW-DF2 single point on a slab in our DFT code, with a search for lower electronic states, 3 runs (128 to 152 atoms): 55 to 5,248 s each on 16 vCPUs (AMD EPYC, Intel Xeon).", "r²SCAN+rVV10 single point on a slab in our DFT code, with a search for lower electronic states, 2 runs (128 to 152 atoms): 196 to 443 s each on 16 vCPUs (AMD EPYC).", "optB88-vdW single point on a slab in our DFT code, with a search for lower electronic states, 2 runs (128 to 152 atoms): 63 to 76 s each on 16 vCPUs (AMD EPYC).", "RPBE single point on a slab in our DFT code, with a search for lower electronic states, 2 runs (128 to 152 atoms): 44 to 45 s each on 16 vCPUs (AMD EPYC).", "searches for saddles and their ends with a learned potential, and not DFT (152 atoms): 12 s on one shared H100.", "rev-vdW-DF2 force constants of an adsorbate by finite differences in our DFT code, 4 runs (152 atoms): 1,460 to 4,062 s each on 16 vCPUs (Intel Xeon)."]}